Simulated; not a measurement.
{"material": "amorphous Sn₃₂Zn₂₉Ga₂₅In₁₄ oxide", "family": "amorphous oxide semiconductors", "design": {"base": "Sn", "second": "Zn", "second_percent": 29, "third": "Ga", "third_percent": 25, "fourth": "In", "fourth_percent": 14}, "nominal_atomic_percent": {"Ga": 9.94, "In": 5.57, "O": 60.24, "Sn": 12.72, "Zn": 11.53}, "method": "One cell of this glass, which learned potentials quenched from the melt and DFT then relaxed. One cell's values scatter about the glass's. Springs kept the hot anions from pairing. So fast a quench leaves more disorder than a real glass has, and the composition may really crystallise or unmix. VASP then calculated the cells in r²SCAN+rVV10 at one k-point, without spin. A cell counts as relaxed if no force is over 0.15 eV/Å. A learned potential proposes how the ions follow a strain or a field, and directions in which it slides are pinned. That can leave one cell's modulus a fifth too high. The moduli are Voigt's averages, an upper bound. Neighbours are counted within 1.32 times the cation's usual distance to its three nearest anions, and their means are over the cations. The mean bond length averages each kind of bond's median. The formation energy is from the elements' crystals and molecules, whose runs had their own cutoff and k-meshes, with no correction. The electrons' responses are plain r²SCAN's. ε∞ is from our DFT code, by perturbation theory on a 3×3×3 mesh, with the cells as VASP had relaxed them. The ions' part of κ is VASP's, with Born charges from a finite field at one k-point. The spectrum is VASP's, of independent electrons on a 3×3×3 mesh, with the empty bands raised by HSE06's shift. Tauc's line is fitted where α is 30,000 to 200,000 per cm, and no gap is given where it ends well below the cells' lowest transitions. The index is at 633 nm, from our DFT code's ε∞, with that spectrum's dispersion.", "check_against_measurements": {"summary": "Against measurements on dense films and bulk glasses of oxides and oxynitrides, this method's mean error, and its root-mean-square error in a change, were: density 1% low and 5% (45 cases); Young's modulus 18% low and 21% (29 cases); index 1% high and 3% (34 cases); dielectric constant κ 3% low and 37% (76 cases); Tauc gap 13% low and 23% (31 cases, and 1 with no value). Over amorphous materials of all sorts, they were 1% high and 2% for 50 bond lengths, and 1% high and 13% for 53 coordination numbers. No formation energy or thermal conductivity was compared. Those cases had ε∞ from VASP's finite field at one k-point, so the index and κ with our DFT code's ε∞ haven't been compared with measurements.", "properties": {"density": {"bar": "met", "least_change_taken_as_resolved": "12%"}, "Young's modulus": {"bar": "missed, with an error in a change of 21% (23% among films), against a bar of 11% and 64% for predicting no change", "least_change_taken_as_resolved": "26%"}, "refractive index": {"bar": "missed, with an error in a change of 4.1% among films, against a bar of 3.5% and 19% for predicting no change", "least_change_taken_as_resolved": "7%"}, "dielectric constant κ": {"bar": "missed, with an error in a change of 37% (45% among films), against a bar of 15% and 90% for predicting no change", "least_change_taken_as_resolved": "57%"}, "mean bond length": {"bar": "missed, with an error in a change of 2.7% among films, against a bar of 2% and 22% for predicting no change", "least_change_taken_as_resolved": "4%"}, "mean coordination number": {"bar": "missed, with an error in a change of 13% (15% among films), against a bar of 10% and 69% for predicting no change", "least_change_taken_as_resolved": "17%"}}}, "atoms_in_the_cell": {"Ga": 10, "In": 6, "O": 62, "Sn": 13, "Zn": 12}, "density_g_per_cm3": 5.974, "youngs_modulus_gpa": 109.916, "mean_coordination": 4.902, "mean_bond_length_angstrom": 2.02, "formation_energy_ev_per_atom": -1.78, "static_dielectric_constant": 12.255, "refractive_index": 2.05, "bulk_modulus_gpa": 104.482, "shear_modulus_gpa": 41.488, "electronic_dielectric_constant": 4.017, "hse06_gap_between_levels_at_gamma_ev": 2.644, "failures": [], "structure_from_the_learned_potential": {"cubic_cell_side_angstrom": 10.951, "positions_angstrom": {"Ga": [[2.013, 9.88, 2.994], [7.226, 7.532, 0.809], [10.893, 5.453, 3.353], [8.576, 1.197, 10.339], [10.294, 8.265, 3.832], [9.315, 7.319, 9.103], [2.654, 9.983, 10.877], [4.044, 0.927, 4.28], [10.662, 4.349, 8.505], [2.189, 2.023, 9.726]], "In": [[4.818, 4.043, 4.772], [0.328, 7.543, 0.847], [1.52, 7.455, 8.888], [6.514, 7.933, 8.905], [1.898, 2.782, 6.209], [8.215, 10.526, 2.344]], "O": [[4.109, 10.683, 7.801], [6.409, 3.993, 9.537], [8.459, 2.792, 0.425], [9.409, 0.062, 0.627], [1.217, 8.523, 4.031], [3.515, 3.974, 6.433], [3.731, 10.359, 3.31], [9.4, 4.389, 3.502], [4.243, 1.962, 9.652], [2.716, 0.976, 5.543], [6.722, 9.579, 7.488], [4.279, 10.522, 0.5], [10.155, 5.329, 0.011], [8.122, 10.552, 4.966], [8.146, 8.227, 10.287], [10.676, 6.187, 8.256], [1.39, 4.852, 2.453], [4.162, 7.852, 2.237], [6.662, 3.009, 4.461], [1.805, 6.285, 0.025], [2.227, 6.552, 7.195], [8.567, 4.867, 6.167], [3.673, 2.64, 3.639], [6.717, 2.204, 7.236], [1.213, 9.449, 8.219], [9.179, 1.847, 5.812], [10.035, 9.933, 3.26], [3.043, 8.381, 10.054], [5.634, 7.638, 10.76], [3.847, 5.404, 9.211], [7.112, 8.684, 2.197], [8.968, 7.585, 4.86], [0.284, 2.686, 1.464], [0.905, 3.53, 9.588], [5.457, 0.356, 5.359], [6.027, 8.401, 5.099], [5.879, 5.068, 6.582], [1.131, 0.568, 2.943], [8.993, 8.056, 7.406], [7.847, 6.036, 8.917], [7.453, 5.687, 1.062], [10.268, 7.006, 2.482], [8.956, 3.65, 8.794], [4.397, 5.264, 0.957], [3.809, 6.312, 5.038], [1.609, 9.192, 1.311], [6.014, 5.44, 3.64], [2.991, 9.067, 5.918], [10.753, 8.278, 9.974], [9.713, 0.727, 8.983], [6.28, 0.352, 2.132], [0.407, 6.167, 5.038], [4.893, 7.628, 7.635], [1.485, 0.421, 10.53], [1.74, 1.499, 7.988], [8.986, 1.411, 3.209], [0.57, 2.653, 4.508], [6.8, 0.763, 9.949], [0.224, 0.058, 6.123], [2.716, 3.182, 0.257], [5.535, 3.004, 0.985], [0.086, 3.462, 6.965]], "Sn": [[8.227, 4.601, 10.51], [4.121, 5.778, 7.263], [7.295, 4.167, 7.667], [2.132, 10.685, 6.996], [7.859, 8.859, 5.933], [1.02, 4.342, 0.485], [5.508, 1.121, 0.464], [4.505, 3.913, 10.389], [3.816, 7.043, 0.42], [2.118, 7.286, 5.325], [4.928, 9.408, 6.48], [7.242, 1.377, 5.421], [10.497, 0.756, 4.37]], "Zn": [[7.671, 4.808, 4.392], [5.188, 9.575, 2.158], [9.923, 3.602, 5.342], [1.782, 2.758, 2.932], [10.316, 1.487, 7.386], [10.816, 10.22, 9.411], [9.373, 2.934, 2.131], [0.207, 0.736, 1.158], [9.781, 6.458, 6.38], [5.164, 7.195, 3.801], [5.987, 4.647, 1.913], [5.491, 1.102, 8.319]]}}, "structure_relaxed_by_dft": {"cubic_cell_side_angstrom": 10.936, "positions_angstrom": {"Ga": [[2.021, 9.862, 2.971], [7.219, 7.521, 0.831], [10.866, 5.443, 3.345], [8.558, 1.191, 10.323], [10.272, 8.252, 3.83], [9.308, 7.327, 9.094], [2.641, 9.962, 10.834], [4.056, 0.935, 4.27], [10.653, 4.344, 8.489], [2.187, 2.015, 9.708]], "In": [[4.813, 4.058, 4.762], [0.315, 7.523, 0.846], [1.522, 7.437, 8.872], [6.492, 7.921, 8.918], [1.899, 2.781, 6.186], [8.193, 10.51, 2.366]], "O": [[4.098, 10.67, 7.79], [6.39, 4.008, 9.523], [8.434, 2.791, 0.425], [9.382, 0.06, 0.642], [1.217, 8.504, 4.013], [3.522, 3.956, 6.432], [3.739, 10.344, 3.309], [9.37, 4.384, 3.506], [4.224, 1.96, 9.622], [2.709, 0.973, 5.522], [6.717, 9.562, 7.5], [4.255, 10.513, 0.512], [10.143, 5.325, 0.005], [8.114, 10.53, 4.964], [8.136, 8.227, 10.294], [10.669, 6.184, 8.249], [1.395, 4.862, 2.448], [4.119, 7.843, 2.258], [6.653, 3.022, 4.454], [1.799, 6.271, 0.026], [2.227, 6.55, 7.17], [8.561, 4.871, 6.169], [3.672, 2.652, 3.629], [6.71, 2.207, 7.219], [1.237, 9.44, 8.223], [9.18, 1.842, 5.82], [10.025, 9.925, 3.25], [3.052, 8.357, 10.022], [5.619, 7.635, 10.771], [3.812, 5.369, 9.189], [7.086, 8.667, 2.232], [8.937, 7.559, 4.852], [0.265, 2.691, 1.46], [0.918, 3.522, 9.572], [5.464, 0.358, 5.359], [6.031, 8.379, 5.111], [5.877, 5.076, 6.573], [1.137, 0.571, 2.923], [9.039, 8.087, 7.394], [7.832, 6.046, 8.895], [7.449, 5.674, 1.065], [10.227, 6.995, 2.474], [8.943, 3.645, 8.784], [4.401, 5.26, 0.952], [3.816, 6.288, 5.015], [1.601, 9.166, 1.29], [6.013, 5.442, 3.625], [2.993, 9.048, 5.898], [10.747, 8.276, 9.965], [9.694, 0.717, 8.965], [6.269, 0.358, 2.133], [0.406, 6.165, 5.029], [4.883, 7.612, 7.636], [1.467, 0.422, 10.509], [1.719, 1.492, 7.962], [8.948, 1.41, 3.233], [0.569, 2.645, 4.487], [6.779, 0.754, 9.923], [0.222, 0.021, 6.102], [2.713, 3.165, 0.285], [5.53, 2.99, 0.98], [0.097, 3.474, 6.941]], "Sn": [[8.216, 4.599, 10.494], [4.114, 5.763, 7.256], [7.284, 4.162, 7.654], [2.129, 10.666, 6.974], [7.861, 8.85, 5.945], [1.019, 4.335, 0.486], [5.496, 1.108, 0.459], [4.492, 3.903, 10.38], [3.797, 7.038, 0.439], [2.128, 7.269, 5.298], [4.924, 9.388, 6.48], [7.248, 1.386, 5.4], [10.497, 0.756, 4.358]], "Zn": [[7.661, 4.848, 4.402], [5.18, 9.56, 2.167], [9.906, 3.596, 5.332], [1.791, 2.744, 2.906], [10.333, 1.476, 7.383], [10.799, 10.2, 9.4], [9.337, 2.922, 2.138], [0.201, 0.736, 1.146], [9.786, 6.453, 6.377], [5.181, 7.199, 3.788], [5.987, 4.62, 1.911], [5.484, 1.1, 8.289]]}}, "run_times": ["r²SCAN response to a field in our DFT code, 4 runs (101 to 103 atoms): 29 to 36 s each on one H100."]}